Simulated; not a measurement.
{"formula": "Si2ON2", "space_group": "Cmc2_1", "property": "a dopant's or impurity's charge states, levels and formation energy", "of": {"defect": "Co on Si's site"}, "series": ["Guests on Si's site in Si2ON2 (Cmc2_1)", "Co on Si's site in different crystals"], "results": {"r²SCAN": {"method": {"name": "r²SCAN supercell at one k-point, searched from several starting structures in PBEsol, corrected for its size, and set against HSE06's band edges, with the energies of the states that are stable or nearly so from a larger supercell of 160 atoms", "program": "VASP 6.6.1 for the supercells and the alignment of the band edges, and our DFT code for the host's permittivities, gap in HSE06 and competing phases, with our own scripts for the search, the relaxations and the size correction", "known_error": "As it's run here, against 45 measured levels of 3d metals on a site (19 in Si or Ge), this method was 0.21 eV off on average, or 17% of the gap (101% at worst), and mostly too high, where guessing mid-gap is 24% off. Any that it didn't find in the gap (8) count as at its edge. That missed our pass mark, since it often mistook the change from one guest to another. As it's run here, 30 levels of 3d metals were 0.19 eV from measured ones on average, or 22% of their mean depth, and mostly too high. Any that it didn't find in the gap (1) count as at its edge. The tests of the method as it's run here weren't blind: the calculation, and our rules for which values count, were refined after results on those cases had been seen, though nothing was fitted to them. With earlier builds and no larger supercell, a blind test passed our mark on 28 levels of Ti to Cu, nearly all in tetrahedral semiconductors, whose depths were 0.18 eV from measured ones on average (21% of the mean depth), though both in gaps of over 3.5 eV were 0.8 eV too high. Formation energies were checked only for 8 interstitial 3d metals in Si, and were 0.43 eV (16%) from measured ones on average, and mostly too low.", "formation_energies": "They are VASP's, all lowered by 0.10 eV, which is our DFT code's difference from it on single points at a charge of −1, each with its own elements. That is because VASP's PAW files here are lighter."}, "values": {"host_band_gap_in_HSE06_eV": 6.62, "stable_charges": [1, 0, -1, -2], "transition_levels": [{"charges": "+1/0", "above_valence_band_eV": 0.72, "below_conduction_band_eV": 5.89}, {"charges": "0/-1", "above_valence_band_eV": 1.97, "below_conduction_band_eV": 4.65}, {"charges": "-1/-2", "above_valence_band_eV": 3.91, "below_conduction_band_eV": 2.7}], "formation_energy_with_fermi_level_at_valence_band_top_eV": {"+2": 4.69, "+1": 3.88, "0": 4.6, "-1": 6.57, "-2": 10.48, "-3": 17.41, "-4": 24.1}, "formation_energy_with_fermi_level_in_mid_gap_eV": 3.26, "growth_for_these_energies": {"favours_the_defect": "most", "chemical_potentials_from_elements_at_0_K_eV": {"Co": 0.0, "Si": -1.69}, "in_equilibrium_with": ["elemental Co", "N₂ gas at 1000 K and 1 bar", "solid SiO₂ from the Materials Project"]}, "unpaired_electrons": {"+1": 0, "0": 5, "-1": 4, "-2": 3}, "capture_of_a_carrier": {"charge_before": -2, "captures": "hole", "zero_phonon_line_eV": 3.91, "relaxation_energy_eV": 0.67, "mean_phonon_energy_meV": 107, "huang_rhys_factor": 6.2, "classical_barrier_to_nonradiative_capture_eV": 3.96, "emission_peak_if_radiative_eV": 3.25, "emission_width_at_300_K_eV": 0.64}}, "bader_charges": {"method": "Bader's partition of r²SCAN's density in our DFT code, on VASP's structures and spins, in units of e. They are usually much smaller than formal charges.", "by_the_cell's_charge": {"+1": {"guest": 1.46, "atom_that_it_replaces": 3.26, "nearest_neighbours": [{"element": "O", "count": 1, "mean_charge": -1.22, "in_the_perfect_crystal": -1.7}, {"element": "N", "count": 3, "mean_charge": -1.79, "in_the_perfect_crystal": -2.41}]}, "0": {"guest": 1.6, "atom_that_it_replaces": 3.26, "nearest_neighbours": [{"element": "O", "count": 1, "mean_charge": -1.4, "in_the_perfect_crystal": -1.7}, {"element": "N", "count": 3, "mean_charge": -1.99, "in_the_perfect_crystal": -2.41}]}, "−1": {"guest": 1.49, "atom_that_it_replaces": 3.26, "nearest_neighbours": [{"element": "O", "count": 1, "mean_charge": -1.47, "in_the_perfect_crystal": -1.7}, {"element": "N", "count": 3, "mean_charge": -2.16, "in_the_perfect_crystal": -2.41}]}, "−2": {"guest": 1.22, "atom_that_it_replaces": 3.26, "nearest_neighbours": [{"element": "O", "count": 1, "mean_charge": -1.55, "in_the_perfect_crystal": -1.7}, {"element": "N", "count": 3, "mean_charge": -2.28, "in_the_perfect_crystal": -2.41}]}}}, "second_code": {"method": "Our DFT code repeated the stable states in r²SCAN as single points on VASP's structures and spins, with its own PAW files and its own energies of the elements. It then searched each for a lower electronic state, with the spin free and the atoms held. The structures, the band edges, any change in a larger supercell and any hydrogen-like estimate are taken from the first calculation, so those aren't checked.", "levels_above_valence_band": {"(+1/0)": {"VASP_eV": 0.72, "dft_eV": 0.74, "difference_as_percent_of_the_gap": 0.2}, "(0/−1)": {"VASP_eV": 1.97, "dft_eV": 1.96, "difference_as_percent_of_the_gap": -0.2}, "(−1/−2)": {"VASP_eV": 3.91, "dft_eV": 3.9, "difference_as_percent_of_the_gap": -0.1}}, "formation_energy_from_the_elements_in_mid_gap": {"VASP_eV": 5.05, "dft_eV": 4.95, "difference_as_percent": -1.9}, "search_by_charge": {"+1": "It found no state more than 0.05 eV lower.", "0": "It found no state more than 0.05 eV lower.", "−1": "It found no state more than 0.05 eV lower.", "−2": "It found no state more than 0.05 eV lower."}}}, "HSE06": {"method": {"name": "HSE06 supercell at one k-point, with the atoms relaxed from where r²SCAN left them after a search in PBEsol, and also from where the other hybrid did, and corrected for its size, with r²SCAN's changes of energy in a larger supercell of 160 atoms", "program": "Our DFT code, after the semilocal runs in VASP 6.6.1, with our own scripts for the search, the relaxations and the size correction", "known_error": "As it's run here, against 45 measured levels of 3d metals on a site (19 in Si or Ge), this method was 0.18 eV off on average, or 16% of the gap (101% at worst), where guessing mid-gap is 24% off. Any that it didn't find in the gap (7) count as at its edge. That missed our pass mark, since it often mistook the change from one guest to another. As it's run here, 30 levels of 3d metals were 0.18 eV from measured ones on average, or 21% of their mean depth. Any that it didn't find in the gap (5) count as at its edge. The tests of the method as it's run here weren't blind: the calculation, and our rules for which values count, were refined after results on those cases had been seen, though nothing was fitted to them."}, "values": {"host_band_gap_eV": 6.6, "stable_charges": [1, 0, -1, -2], "transition_levels": [{"charges": "+1/0", "above_valence_band_eV": 0.12, "below_conduction_band_eV": 6.48}, {"charges": "0/-1", "above_valence_band_eV": 1.29, "below_conduction_band_eV": 5.3}, {"charges": "-1/-2", "above_valence_band_eV": 3.52, "below_conduction_band_eV": 3.08}], "capture_of_a_carrier": {"charge_before": -2, "captures": "hole", "zero_phonon_line_eV": 3.52, "relaxation_energy_eV": 0.79, "mean_phonon_energy_meV": 107, "huang_rhys_factor": 7.3, "classical_barrier_to_nonradiative_capture_eV": 2.38, "emission_peak_if_radiative_eV": 2.73, "emission_width_at_300_K_eV": 0.7}}, "second_code": {"method": "For a random sample, VASP repeated this study in HSE06 with its own PAW files, from the same structures of r²SCAN's, which it relaxed. It shares the host's gap, the step from the supercell's k-point to the valence-band top, the permittivity and r²SCAN's changes in a larger supercell. It tried only the spins that r²SCAN had, and made no search for a lower state.", "levels_above_valence_band": {"(+1/0)": {"dft_eV": 0.12, "VASP_eV": 0.12, "difference_as_percent_of_the_gap": 0.0}, "(0/−1)": {"dft_eV": 1.29, "VASP_eV": 1.26, "difference_as_percent_of_the_gap": -0.5}, "(−1/−2)": {"dft_eV": 3.52, "VASP_eV": 3.46, "difference_as_percent_of_the_gap": -0.9}}}}, "DD-RSH-CAM": {"method": {"name": "DD-RSH-CAM supercell at one k-point, with the atoms relaxed from where r²SCAN left them after a search in PBEsol, and also from where the other hybrid did, and corrected for its size, with r²SCAN's changes of energy in a larger supercell of 160 atoms", "program": "Our DFT code, after the semilocal runs in VASP 6.6.1, with our own scripts for the search, the relaxations and the size correction", "known_error": "As it's run here, against 42 measured levels of 3d metals on a site (19 in Si or Ge), this method was 0.23 eV off on average, or 19% of the gap (89% at worst), where guessing mid-gap is 24% off. Any that it didn't find in the gap (7) count as at its edge. That missed our pass mark, since it often mistook the change from one guest to another. It gave no value for 3 more. As it's run here, 27 levels of 3d metals were 0.44 eV from measured ones on average, or 51% of their mean depth. We count that as a miss. Any that it didn't find in the gap (7) count as at its edge. It gave no value for 3 more, which may be the harder ones. The tests of the method as it's run here weren't blind: the calculation, and our rules for which values count, were refined after results on those cases had been seen, though nothing was fitted to them."}, "values": {"host_band_gap_eV": 8.13, "stable_charges": [3, 2, 1, 0, -1, -2, -4], "transition_levels": [{"charges": "+3/+2", "above_valence_band_eV": 0.15, "below_conduction_band_eV": 7.98}, {"charges": "+2/+1", "above_valence_band_eV": 0.18, "below_conduction_band_eV": 7.95}, {"charges": "+1/0", "above_valence_band_eV": 1.28, "below_conduction_band_eV": 6.85}, {"charges": "0/-1", "above_valence_band_eV": 2.04, "below_conduction_band_eV": 6.09}, {"charges": "-1/-2", "above_valence_band_eV": 4.46, "below_conduction_band_eV": 3.67}, {"charges": "-2/-4", "above_valence_band_eV": 8.06, "below_conduction_band_eV": 0.07}], "capture_of_a_carrier": {"charge_before": -2, "captures": "hole", "zero_phonon_line_eV": 4.46, "relaxation_energy_eV": 0.92, "mean_phonon_energy_meV": 110, "huang_rhys_factor": 8.4, "classical_barrier_to_nonradiative_capture_eV": 3.37, "emission_peak_if_radiative_eV": 3.53, "emission_width_at_300_K_eV": 0.76}}, "second_code": {"method": "For a random sample, VASP repeated this study in DD-RSH-CAM with its own PAW files, from the same structures of r²SCAN's, which it relaxed. It shares the host's gap, the step from the supercell's k-point to the valence-band top, the permittivity and r²SCAN's changes in a larger supercell. It tried only the spins that r²SCAN had, and made no search for a lower state.", "levels_above_valence_band": {"(+1/0)": {"dft_eV": 1.28, "VASP_eV": 1.22, "difference_as_percent_of_the_gap": -0.7}, "(0/−1)": {"dft_eV": 2.04, "VASP_eV": 2.08, "difference_as_percent_of_the_gap": 0.4}, "(−1/−2)": {"dft_eV": 4.46, "VASP_eV": 4.38, "difference_as_percent_of_the_gap": -0.9}, "(−2/−4)": {"dft_eV": 8.06, "VASP_eV": 8.08, "difference_as_percent_of_the_gap": 0.2}}, "differences": "The charges that come out stable in the supercell, before any doubt of them, are +3, +2, +1, 0, −1, −2, −4 in our DFT code, but +1, 0, −1, −2, −4 in VASP. At a charge of +1 the state has 6 unpaired electrons in our DFT code, but 4 unpaired electrons in VASP."}}}, "agreement": "The functionals r²SCAN, HSE06 and DD-RSH-CAM agree that this defect can turn positive (a donor level) or negative (an acceptor level), but not on its charges: in r²SCAN and HSE06 it is stable at a charge of +1, 0, −1 and −2; in DD-RSH-CAM at +3, +2, +1, 0, −1, −2 and −4. A level counts here however deep it is, and needn't dope the crystal. Of the levels that can be compared, (+1/0) differs most: r²SCAN, HSE06 and DD-RSH-CAM put it 11%, 2% and 16% of the way up their gaps, and differ by 14% of the gap. These results aren't independent: the hybrids start from r²SCAN's structures and spins, or from each other's, and try no other charge, and r²SCAN takes HSE06's band edges. At a charge of +3 their spins differ, with a net moment of 0 μB in r²SCAN, 4 μB in HSE06 and 4 μB in DD-RSH-CAM. At a charge of +2 their spins differ, with a net moment of 1 μB in r²SCAN, 3 μB in HSE06 and 3 μB in DD-RSH-CAM. At a charge of +1 their spins differ, with a net moment of 0 μB in r²SCAN, 6 μB in HSE06 and 6 μB in DD-RSH-CAM.", "formation_energy_from_the_elements_in_mid_gap": {"about": "The guest comes from its element at 0 K, and any atom that it replaces returns to its own, so no compound limits their chemical potentials. The Fermi level is in the middle of HSE06's gap, and each method has its own lowest charge there. The elements have r²SCAN's structures and magnetic orders in each method, but for weak moments and moves worth under 0.05 eV, and any change that r²SCAN found in a larger supercell is added in each. Unless it's noted otherwise, the r²SCAN and rev-vdW-DF2 values are VASP's, shifted by our DFT code's difference from it on single points in r²SCAN. The HSE06 value comes from the same code and supercells as its levels, with no dispersion forces. The rev-vdW-DF2 value comes from single points in VASP on r²SCAN's structures and spins, at each charge within 0.5 eV of the lowest in r²SCAN. HSE06's and rev-vdW-DF2's formation energies haven't been checked against measurements. HSE06's value rests on elemental Co, and a hybrid is poorly suited to a magnetic metal.", "r²SCAN": {"program": "VASP, shifted towards our DFT code", "charge": -1, "energy_eV": 4.95}, "HSE06": {"program": "our DFT code", "charge": -1, "energy_eV": 4.25, "by_charge_with_fermi_level_at_valence_band_top_eV": {"+1": 6.13, "0": 6.25, "−1": 7.55, "−2": 11.07}}, "rev-vdW-DF2": {"program": "VASP, shifted towards our DFT code", "charge": -1, "energy_eV": 5.26}, "agreement": {"on_the_sign": "they agree", "spread_eV": 1.01, "spread_as_percent_of_the_mean_size": 21}}, "explaining_quantities": {"about": "These are for the first supercell, and the charges that came out stable, except those whose energy is only an estimate. Each functional relaxes from the last one's structure, and stops once it's predicted to gain under 8 meV more (16 in r²SCAN, after its first step), so distances may be a few hundredths of an Å off its own minimum, or still the last one's. One k-point can split bonds that should be equal, by as much as 6% for a soft centre in a narrow gap, and so a splitting of that size doesn't show a real distortion. A guest's move off its site may be false too. Orbitals are Kohn–Sham ones at the supercell's one k-point, which misses the band edges, and count from that functional's own valence-band top with no correction for the cell's charge, so they aren't transition levels. The nearest atoms needn't all be bonded.", "host_band_edges_on_r²SCAN's_structure_with_the_mean_potentials_aligned": {"r²SCAN": {"valence_band_top_eV": 0.0, "conduction_band_bottom_eV": 5.63}, "HSE06": {"valence_band_top_eV": -0.72, "conduction_band_bottom_eV": 5.9}}, "host_static_permittivity_in_r²SCAN_principal_values": [5.4, 6.1, 6.5], "r²SCAN": {"moments_and_shares": "within VASP's atomic spheres", "nearest_atoms_of_the_replaced_atom_Å": {"O": [1.62], "N": [1.72, 1.72, 1.73]}, "by_charge": {"+1": {"nearest_atoms_Å": {"O": [1.69], "N": [1.77, 1.78, 1.79]}, "guest_off_its_site_Å": 0.07, "largest_move_of_a_host_atom_Å": 0.19, "the_cell's_moment_μB": 0, "highest_filled_orbital": {"eV": -0.15, "percent_on_the_guest": 13}, "lowest_empty_orbital": {"eV": 0.81, "percent_on_the_guest": 57}}, "0": {"nearest_atoms_Å": {"O": [1.79], "N": [1.83, 1.84, 1.85]}, "guest_off_its_site_Å": 0.04, "largest_move_of_a_host_atom_Å": 0.23, "the_cell's_moment_μB": 5, "moment_on_the_guest_μB": 3.06, "highest_filled_orbital": {"eV": 0.01, "percent_on_the_guest": 21}, "lowest_empty_orbital": {"eV": 0.99, "percent_on_the_guest": 75}}, "-1": {"nearest_atoms_Å": {"O": [1.8], "N": [1.88, 1.89, 1.89]}, "guest_off_its_site_Å": 0.09, "largest_move_of_a_host_atom_Å": 0.35, "the_cell's_moment_μB": 4, "moment_on_the_guest_μB": 2.91, "highest_filled_orbital": {"eV": 1.17, "percent_on_the_guest": 79}, "lowest_empty_orbital": {"eV": 2.15, "percent_on_the_guest": 83}}, "-2": {"nearest_atoms_Å": {"O": [1.86], "N": [1.94, 1.95, 1.95]}, "guest_off_its_site_Å": 0.13, "largest_move_of_a_host_atom_Å": 0.47, "the_cell's_moment_μB": 3, "moment_on_the_guest_μB": 2.53, "highest_filled_orbital": {"eV": 2.96, "percent_on_the_guest": 89}, "lowest_empty_orbital": {"eV": 5.29, "percent_on_the_guest": 89}}}}, "HSE06": {"moments_and_shares": "Hirshfeld's and Voronoi's, in our DFT code", "nearest_atoms_of_the_replaced_atom_Å": {"O": [1.62], "N": [1.72, 1.72, 1.73]}, "by_charge": {"+1": {"nearest_atoms_Å": {"O": [1.74], "N": [1.8, 1.9, 1.91]}, "guest_off_its_site_Å": 0.17, "largest_move_of_a_host_atom_Å": 0.28, "the_cell's_moment_μB": 6, "moment_on_the_guest_μB": 3.13, "highest_filled_orbital": {"eV": -0.19, "percent_on_the_guest": 1}, "lowest_empty_orbital": {"eV": 1.02, "percent_on_the_guest": 8}}, "0": {"nearest_atoms_Å": {"O": [1.77], "N": [1.81, 1.83, 1.83]}, "guest_off_its_site_Å": 0.04, "largest_move_of_a_host_atom_Å": 0.22, "the_cell's_moment_μB": 5, "moment_on_the_guest_μB": 3.2, "highest_filled_orbital": {"eV": -0.06, "percent_on_the_guest": 5}, "lowest_empty_orbital": {"eV": 2.15, "percent_on_the_guest": 52}}, "-1": {"nearest_atoms_Å": {"O": [1.79], "N": [1.87, 1.88, 1.88]}, "guest_off_its_site_Å": 0.1, "largest_move_of_a_host_atom_Å": 0.35, "the_cell's_moment_μB": 4, "moment_on_the_guest_μB": 3.04, "highest_filled_orbital": {"eV": 0.39, "percent_on_the_guest": 17}, "lowest_empty_orbital": {"eV": 3.67, "percent_on_the_guest": 75}}, "-2": {"nearest_atoms_Å": {"O": [1.86], "N": [1.94, 1.95, 1.96]}, "guest_off_its_site_Å": 0.13, "largest_move_of_a_host_atom_Å": 0.48, "the_cell's_moment_μB": 3, "moment_on_the_guest_μB": 2.6, "highest_filled_orbital": {"eV": 2.01, "percent_on_the_guest": 69}, "lowest_empty_orbital": {"eV": 7.04, "percent_on_the_guest": 66}}}}, "DD-RSH-CAM": {"moments_and_shares": "Hirshfeld's and Voronoi's, in our DFT code", "nearest_atoms_of_the_replaced_atom_Å": {"O": [1.61], "N": [1.72, 1.72, 1.73]}, "by_charge": {"+3": {"nearest_atoms_Å": {"O": [1.72], "N": [1.79, 2.1, 2.14]}, "guest_off_its_site_Å": 1.03, "largest_move_of_a_host_atom_Å": 1.31, "the_cell's_moment_μB": 4, "moment_on_the_guest_μB": 3.27, "highest_filled_orbital": {"eV": -0.07, "percent_on_the_guest": 0}, "lowest_empty_orbital": {"eV": 3.94, "percent_on_the_guest": 12}}, "+2": {"nearest_atoms_Å": {"O": [1.69], "N": [1.89, 1.94, 1.99]}, "guest_off_its_site_Å": 0.26, "largest_move_of_a_host_atom_Å": 0.32, "the_cell's_moment_μB": 3, "moment_on_the_guest_μB": 3.3, "highest_filled_orbital": {"eV": -0.25, "percent_on_the_guest": 0}, "lowest_empty_orbital": {"eV": 2.96, "percent_on_the_guest": 4}}, "+1": {"nearest_atoms_Å": {"O": [1.72], "N": [1.8, 1.98, 1.98]}, "guest_off_its_site_Å": 0.27, "largest_move_of_a_host_atom_Å": 0.34, "the_cell's_moment_μB": 6, "moment_on_the_guest_μB": 3.37, "highest_filled_orbital": {"eV": -0.21, "percent_on_the_guest": 0}, "lowest_empty_orbital": {"eV": 3.26, "percent_on_the_guest": 8}}, "0": {"nearest_atoms_Å": {"O": [1.75], "N": [1.83, 1.88, 1.99]}, "guest_off_its_site_Å": 0.22, "largest_move_of_a_host_atom_Å": 0.32, "the_cell's_moment_μB": 5, "moment_on_the_guest_μB": 3.37, "highest_filled_orbital": {"eV": 0.03, "percent_on_the_guest": 3}, "lowest_empty_orbital": {"eV": 3.68, "percent_on_the_guest": 4}}, "-1": {"nearest_atoms_Å": {"O": [1.78], "N": [1.88, 1.88, 1.89]}, "guest_off_its_site_Å": 0.11, "largest_move_of_a_host_atom_Å": 0.35, "the_cell's_moment_μB": 4, "moment_on_the_guest_μB": 3.35, "highest_filled_orbital": {"eV": 0.27, "percent_on_the_guest": 3}, "lowest_empty_orbital": {"eV": 6.74, "percent_on_the_guest": 78}}, "-2": {"nearest_atoms_Å": {"O": [1.86], "N": [1.96, 1.96, 1.98]}, "guest_off_its_site_Å": 0.14, "largest_move_of_a_host_atom_Å": 0.5, "the_cell's_moment_μB": 3, "moment_on_the_guest_μB": 2.75, "highest_filled_orbital": {"eV": 1.14, "percent_on_the_guest": 35}, "lowest_empty_orbital": {"eV": 8.77, "percent_on_the_guest": 1}}, "-4": {"nearest_atoms_Å": {"N": [2.01, 2.02, 2.05], "O": [2.35], "Si": [2.38]}, "guest_off_its_site_Å": 0.43, "largest_move_of_a_host_atom_Å": 1.63, "the_cell's_moment_μB": 3, "moment_on_the_guest_μB": 2.76, "highest_filled_orbital": {"eV": 3.75, "percent_on_the_guest": 19}, "lowest_empty_orbital": {"eV": 8.65, "percent_on_the_guest": 9}}}}}, "structure": {"host": {"relaxed_in": "r²SCAN", "relaxed_by": "our DFT code", "cell": {"a": 8.885, "b": 5.501, "c": 4.856}, "sites": [["Si", "8b", 0.1768, 0.1507, 0], ["O", "4a", 0, 0.2111, 0.0515], ["N", "8b", 0.2182, 0.1241, 0.6551]], "starting_structure": "a measured one from the Crystallography Open Database"}, "defect_in_r²SCAN": {"supercell_vectors_Å": [[8.885, -5.501, 0.0], [-8.885, -5.501, 0.0], [0.0, -5.501, -9.712]], "the_16_nearest_atoms_from_the_guest_by_charge_Å": {"+1": [["O", -1.61, 0.43, 0.28], ["N", 1.08, 1.19, 0.73], ["N", 0.42, -1.57, 0.72], ["N", 0.47, -0.22, -1.71], ["Si", 0.04, -1.7, 2.43], ["Si", 1.38, 1.03, 2.44], ["Si", 1.38, 1.07, -2.46], ["Si", 0.04, -1.74, -2.45], ["Si", 1.37, 2.75, -0.05], ["Si", 1.37, -2.81, -0.06], ["Si", -3.17, -0.05, -0.04], ["N", 0.42, -0.19, 3.16], ["N", 0.97, 2.56, -1.7], ["O", -1.53, -2.03, -2.2], ["N", 0.98, -2.96, -1.71], ["O", -1.53, -2.02, 2.62]], "0": [["O", -1.69, 0.45, 0.36], ["N", 0.42, -0.2, -1.77], ["N", 1.08, 1.26, 0.81], ["N", 0.37, -1.62, 0.8], ["Si", 1.34, 1.07, -2.44], ["Si", 0.0, -1.72, -2.44], ["Si", 0.01, -1.69, 2.47], ["Si", 1.37, 1.06, 2.48], ["Si", 1.35, 2.74, 0.01], ["Si", 1.31, -2.81, 0.01], ["N", 0.94, 2.56, -1.66], ["Si", -3.2, 0.0, 0.04], ["N", 0.42, -0.18, 3.2], ["O", -1.56, -2.01, -2.17], ["N", 0.92, -2.95, -1.66], ["O", 2.91, 0.75, -2.16]], "-1": [["O", -1.69, 0.56, 0.3], ["N", 0.41, -0.22, -1.82], ["N", 0.39, -1.68, 0.77], ["N", 1.21, 1.22, 0.78], ["Si", 0.06, -1.72, 2.41], ["Si", 1.36, 1.02, -2.45], ["Si", 1.43, 1.03, 2.43], ["Si", 0.06, -1.73, -2.46], ["Si", 1.43, 2.69, -0.01], ["Si", 1.34, -2.82, -0.02], ["Si", -3.15, 0.0, 0.0], ["N", 0.48, -0.22, 3.17], ["N", 1.01, 2.53, -1.69], ["O", -1.52, -2.08, -2.23], ["N", 0.97, -2.98, -1.69], ["O", -1.51, -2.0, 2.73]], "-2": [["O", -1.7, 0.62, 0.43], ["N", 0.45, -0.22, -1.87], ["N", 1.31, 1.21, 0.77], ["N", 0.33, -1.76, 0.77], ["Si", 0.09, -1.74, 2.4], ["Si", 1.4, 1.0, -2.45], ["Si", 1.48, 1.01, 2.4], ["Si", 0.11, -1.72, -2.46], ["Si", 1.47, 2.67, 0.0], ["Si", -3.1, 0.02, 0.05], ["Si", 1.33, -2.83, 0.0], ["N", 0.54, -0.24, 3.16], ["N", 1.06, 2.53, -1.69], ["O", -1.47, -2.1, -2.24], ["N", 1.01, -3.0, -1.69], ["O", -1.48, -1.98, 2.81]]}}}, "notes": {"on all the methods": ["Charges from +3 to −5 were calculated, in a supercell of 80 atoms whose images lie 10.4 Å apart. There, at one mean-value k-point, away from Γ, VASP relaxed 137 defect structures with PBEsol, and then, with r²SCAN, the best at each charge that the defect held. A relaxation stops, often at its first step in the second functional, once it is predicted to gain under 4 meV more in the first or 8 meV in the second (16 after its first step), and that gain is counted. One that runs out of steps may have up to 50 meV left. The size correction (after Kumagai and Oba) uses a static permittivity of 5.4 to 6.5 by axis. Of the structures in PBEsol, 48 began from random distortions, at charges of +1, 0, −1, −2, −3 and −4, and five of these came to no usable end. Where PBEsol left other forms near the best there, the lowest few were relaxed in r²SCAN too. Last, nine in PBEsol began from the best structure of a nearby charge. That stage found no clearly lower state that is counted.", "Only the nearest neighbours are listed, so longer bonds may be left out.", "Every value leaves out spin–orbit coupling, which in r²SCAN hardly changes the host's gap.", "The host was relaxed with its symmetry kept. On a coarser k-mesh that both codes took, VASP's gap with the supercell's PAW files differs from our DFT code's in HSE06 by +0.005 eV (+0.1%), and in DD-RSH-CAM by +0.015 eV (+0.2%).", "DD-RSH-CAM's share of exact exchange comes from the electronic permittivity in r²SCAN, and wasn't made self-consistent. Fitted to the screening in the random-phase approximation on r²SCAN's bands, its inverse range is 1.41 Å⁻¹.", "The search can still miss a lower structure. In 91 settled defects of a random sample, twelve further random starting structures at each charge that they held lowered the least energy at some Fermi level by over 0.1 eV in 11, in r²SCAN's first supercell. The median of those falls was 0.4 eV (17% of the gap), and the largest 1.9 eV. Counting unstable charges too, 27 of 424 states fell by over 0.1 eV. This record's values include no such further random structures.", "To scale any error here, 0.1 eV is 1.5% of this crystal's gap in HSE06. The tests and other runs of ours that the methods' notes cite mostly used earlier builds of the programs."], "on r²SCAN": ["Aligned by the mean electrostatic potential, HSE06's valence-band top lies 0.72 eV below r²SCAN's, and its conduction-band bottom 0.27 eV above r²SCAN's, whose gap is 5.63 eV with the supercell's settings. Unless it is said below, a deep level stays put while those edges move, so its depth changes by that edge's shift.", "With r²SCAN, VASP also relaxed the states that are stable or nearly so in a larger supercell, of 160 atoms whose images lie 13.2 Å apart, and corrected them likewise. That changed their energies by −0.05 eV at +1, −0.03 eV at 0, −0.07 eV at −1, −0.16 eV at −2, −0.09 eV at −3 and −0.02 eV at −4. The results include those changes, while the structures and the relaxation that follows a capture are the first cell's. Any other charge takes the change of the nearest one that was repeated. Counting from the valence-band top, the first cell alone gave (+1/0) at 0.70 eV; (0/−1) at 2.01 eV; (−1/−2) at 4.00 eV.", "At a charge of −1, with four unpaired electrons and 80% of the atoms' spin on one Co, it has 1 O at 1.80 Å and 3 N at 1.89 Å, where Si had 1 O at 1.62 Å and 3 N at 1.72 Å. At a charge of −2, with three unpaired electrons and 91% of the atoms' spin on one Co, it has 1 O at 1.86 Å and 3 N at 1.95 Å, where Si had 1 O at 1.62 Å and 3 N at 1.72 Å. At a charge of 0, with five unpaired electrons and 69% of the atoms' spin on one Co, it has 1 O at 1.79 Å and 3 N at 1.84 Å, where Si had 1 O at 1.62 Å and 3 N at 1.72 Å. At a charge of +1, it has 1 O at 1.69 Å and 3 N at 1.78 Å, where Si had 1 O at 1.62 Å and 3 N at 1.72 Å.", "At a charge of −2 the defect can capture a hole from the valence-band top, which frees 3.91 eV. The atoms then move, by 1.3 amu^½ Å in mass-weighted distance, and give 0.67 eV to phonons, so the emission peaks at 3.25 eV. Of that relaxation, 0.29 eV is the correction for the cell's size, mostly for the ions' polarisation beyond it. The motion and its forces are only those within the cell. By the forces that set off that motion, the phonons' mean energy is 107 meV, and so the Huang–Rhys factor is 6.2. That makes the band 0.63 eV wide at half its height in the cold, and 0.64 eV at 300 K. The two states' parabolas cross 4.0 eV up, which is the classical barrier to capture without light. Any error in HSE06's gap passes into these energies. Stiff modes rule the phonons' mean energy, so the Huang–Rhys factor is a lower bound. This isn't the light of a transition within Co's own d or f shells, which wasn't calculated. The hole is taken from its band's edge, though by this method it first traps itself in this crystal, by 0.26 eV, which would lower the zero-phonon line by as much. In our tests of an earlier version of this method in GaN, emission peaks were 0.15 to 0.9 eV too low, or 4 to 26% of its gap.", "Where Co has a partly filled d or f shell, its levels are less sure, since r²SCAN misplaces such a shell.", "With the Fermi level at the valence-band top, the formation energy is 6.20 eV at a charge of +3 and 31.99 eV at −5. By these runs those charges are never stable, and in a larger cell the defect may not keep them.", "N₂ and O₂ are taken as no richer than at 1000 K and 1 bar, and all else is at 0 K. With the Fermi level less than 1.37 eV below the conduction-band bottom its energy is below zero, so it would form until it had pushed the Fermi level back.", "At a charge of +2, where it isn't stable, the last carriers may be the band's own, which only so small a cell holds near the defect. The size correction reaches 4.7 eV in the first supercell, so the energy at a charge of −3 and −4 is less sure. HSE06 often makes so wide a gap too narrow, by a few tenths of an eV or, in the widest, by over 2 eV, so levels may lie further from one edge or both than is given, and one just inside the true gap may be missed. The edges' error also passes into the formation energies of charged states, and of those with a shallow or localised carrier.", "The chemical potentials rest on energies at 0 K in r²SCAN, by our DFT code, of the elements, the host and any competing phases, each relaxed within its symmetry and searched for lower magnetic states in small cells. Those phases were picked from lists of known and predicted crystals by earlier calculations and learned potentials' estimates, so one may have been missed. Unmeasured cells that seem to be only the host with a little of the guest weren't counted."], "on HSE06": ["Our DFT code then relaxed the perfect cell and 18 of the defect's structures in HSE06, on the same lattice. The perfect cell's atoms hardly moved. The valence-band top and the gap of 6.60 eV are HSE06's by our DFT code for the crystal's own cell, whose atoms were relaxed likewise, but on a k-mesh and with its symmetry kept. That narrowed the gap by 0.02 eV.", "At each structure's end our DFT code searched for a lower electronic state, with the net spin free. The atoms were held in that search, so it can miss a state that is lower only once they have moved. For the states that count it found none more than 0.03 eV lower.", "At a charge of +3 the defect was also relaxed from the structure and spin that it has in DD-RSH-CAM, which gave the state that counts, whose gain on relaxing is from there. At a charge of +2 the defect was also relaxed from the structure and spin that it has in DD-RSH-CAM, which gave the state that counts, whose gain on relaxing is from there. At a charge of +1 the defect was also relaxed from the structure and spin that it has in DD-RSH-CAM, which gave the state that counts, whose gain on relaxing is from there. At a charge of 0 the defect was also relaxed from the structure and spin that it has in DD-RSH-CAM, which gave no clearly lower state that it holds tightly.", "With r²SCAN, VASP also relaxed the states that are stable or nearly so in a larger supercell, of 160 atoms whose images lie 13.2 Å apart, and corrected them likewise. That changed their energies by −0.05 eV at +1, −0.03 eV at 0, −0.07 eV at −1, −0.16 eV at −2, −0.09 eV at −3 and −0.02 eV at −4. HSE06 wasn't run in that cell, and its energies at those charges are given the same changes. Any other charge takes the change of the nearest one that was repeated.", "As the Fermi level rises through the gap, the defect's charge goes from +1 to 0, then −1, then −2. (+1/0) lies 0.12 eV above the valence-band top and 6.48 eV below the conduction-band bottom. (0/−1) lies 1.29 eV above the valence-band top and 5.30 eV below the conduction-band bottom. (−1/−2) lies 3.52 eV above the valence-band top and 3.08 eV below the conduction-band bottom.", "Counting from the valence-band top, the study from r²SCAN's energies, in HSE06's gap of 6.62 eV on r²SCAN's structure, has (+1/0) at 0.72 eV; (0/−1) at 1.97 eV; (−1/−2) at 3.91 eV.", "At a charge of −1, with four unpaired electrons and 76% of the atoms' spin on one Co, it has 1 O at 1.79 Å and 3 N at 1.88 Å, where Si had 1 O at 1.62 Å and 3 N at 1.72 Å. At a charge of 0, with five unpaired electrons and 64% of the atoms' spin on one Co, it has 1 O at 1.77 Å and 3 N at 1.82 Å, where Si had 1 O at 1.62 Å and 3 N at 1.72 Å. At a charge of −2, with three unpaired electrons and 87% of the atoms' spin on one Co, it has 1 O at 1.86 Å and 3 N at 1.95 Å, where Si had 1 O at 1.62 Å and 3 N at 1.72 Å. At a charge of +1, with six unpaired electrons and 52% of the atoms' spin on one Co, it has 1 O at 1.74 Å and 3 N at 1.80 to 1.91 Å, where Si had 1 O at 1.62 Å and 3 N at 1.72 Å.", "The defect's own relaxation in HSE06 gained 0.08 eV at +3, 0.09 eV at +2, 0.10 eV at +1, 0.01 eV at 0, 0.01 eV at −1, 0.01 eV at −2, 0.05 eV at −3, 0.03 eV at −4 and 0.02 eV at −5.", "At a charge of −2 the defect can capture a hole from the valence-band top, which frees 3.52 eV. The atoms then move, by 1.3 amu^½ Å in mass-weighted distance, and give 0.79 eV to phonons, so the emission peaks at 2.73 eV. Of that relaxation, 0.29 eV is the correction for the cell's size, mostly for the ions' polarisation beyond it. The motion and its forces are only those within the cell. By the forces that set off that motion, the phonons' mean energy is 107 meV, and so the Huang–Rhys factor is 7.3. That makes the band 0.68 eV wide at half its height in the cold, and 0.70 eV at 300 K. The two states' parabolas cross 2.4 eV up, which is the classical barrier to capture without light. Any error in HSE06's gap passes into these energies. Stiff modes rule the phonons' mean energy, so the Huang–Rhys factor is a lower bound. This isn't the light of a transition within Co's own d or f shells, which wasn't calculated. This hybrid's light, as it's calculated here, wasn't checked against measurement.", "Where Co has a partly filled d or f shell, its levels are less sure, since its starting structures and spins come from semilocal functionals, and a hybrid too can misplace such a shell.", "HSE06 often makes so wide a gap too narrow, by a few tenths of an eV or, in the widest, by over 2 eV, so levels may lie further from one edge or both than is given, and one just inside the true gap may be missed.", "The search can miss holes that are trapped on separate anions, and the hybrid was given a further start for them only where its notes say so, on one choice of atoms. So a state with several holes may lie lower than any here, by some tenths of an eV or more, which would move or add levels on the valence band's side."], "on DD-RSH-CAM": ["Our DFT code then relaxed the perfect cell and 16 of the defect's structures in DD-RSH-CAM, on the same lattice. The perfect cell's atoms moved by up to 0.09 Å, which gained 0.27 eV, and the defect's structures were given the same moves beforehand. The valence-band top and the gap of 8.13 eV are DD-RSH-CAM's by our DFT code for the crystal's own cell, whose atoms were relaxed likewise, but on a k-mesh and with its symmetry kept. That narrowed the gap by 0.09 eV. DD-RSH-CAM's share of exact exchange falls from 100% at short range to 31% at long range, which is the inverse of the crystal's electronic permittivity, and is half way between at 0.3 Å.", "At each structure's end our DFT code searched for a lower electronic state, with the net spin free. The atoms were held in that search, so it can miss a state that is lower only once they have moved. At a charge of +3 the state that counts is that search's, with four unpaired electrons, and lies 2.65 eV below the state with no net spin from which the search began, which is part of its gain on relaxing. At a charge of +2 the state that counts is that search's, with three unpaired electrons, and lies 0.04 eV below the state with one unpaired electron from which the search began, which is part of its gain on relaxing. At a charge of +1 the state that counts is that search's, with six unpaired electrons, and lies 3.61 eV below the state with no net spin from which the search began, which is part of its gain on relaxing.", "At a charge of +1 the defect was also relaxed from the structure and spin that it has in HSE06, which gave no clearly lower state that it holds tightly. At a charge of 0 the defect was also relaxed from the structure and spin that it has in HSE06, which gave no clearly lower state that it holds tightly.", "With r²SCAN, VASP also relaxed the states that are stable or nearly so in a larger supercell, of 160 atoms whose images lie 13.2 Å apart, and corrected them likewise. That changed their energies by −0.05 eV at +1, −0.03 eV at 0, −0.07 eV at −1, −0.16 eV at −2, −0.09 eV at −3 and −0.02 eV at −4. DD-RSH-CAM wasn't run in that cell, and its energies at those charges are given the same changes. Any other charge takes the change of the nearest one that was repeated.", "As the Fermi level rises through the gap, the defect's charge goes from +3 to +2, then +1, then 0, then −1, then −2, then −4. (+3/+2) lies 0.15 eV above the valence-band top and 7.98 eV below the conduction-band bottom. (+2/+1) lies 0.18 eV above the valence-band top and 7.95 eV below the conduction-band bottom. (+1/0) lies 1.28 eV above the valence-band top and 6.85 eV below the conduction-band bottom. (0/−1) lies 2.04 eV above the valence-band top and 6.09 eV below the conduction-band bottom. (−1/−2) lies 4.46 eV above the valence-band top and 3.67 eV below the conduction-band bottom. (−2/−4) lies 8.06 eV above the valence-band top and 0.07 eV below the conduction-band bottom. It takes more than one electron at once (negative U), and there the charge −3 lies 0.58 eV higher.", "Counting from the valence-band top, the study from r²SCAN's energies, in HSE06's gap of 6.6 eV, has (+1/0) at 0.72 eV; (0/−1) at 1.97 eV; (−1/−2) at 3.91 eV. That puts (+1/0) 5.89 eV, (0/−1) 4.65 eV and (−1/−2) 2.70 eV below HSE06's conduction-band bottom.", "At a charge of −1, with four unpaired electrons and 84% of the atoms' spin on one Co, it has 1 O at 1.78 Å and 3 N at 1.88 Å, where Si had 1 O at 1.61 Å and 3 N at 1.72 Å. At a charge of 0, with five unpaired electrons and 67% of the atoms' spin on one Co, it has 1 O at 1.75 Å and 3 N at 1.83 to 1.99 Å, where Si had 1 O at 1.61 Å and 3 N at 1.72 Å. At a charge of −2, with three unpaired electrons and 92% of the atoms' spin on one Co, it has 1 O at 1.86 Å and 3 N at 1.96 Å, where Si had 1 O at 1.61 Å and 3 N at 1.72 Å. At a charge of +1, with six unpaired electrons and 56% of the atoms' spin on one Co, it has 1 O at 1.72 Å and 3 N at 1.80 to 1.98 Å, where Si had 1 O at 1.61 Å and 3 N at 1.72 Å, and lies 0.3 Å off the site. At a charge of +2, with three unpaired electrons and 53% of the atoms' spin on one Co, it has 1 O at 1.69 Å and 3 N at 1.89 to 1.99 Å, where Si had 1 O at 1.61 Å and 3 N at 1.72 Å, and lies 0.3 Å off the site.", "The defect's own relaxation in DD-RSH-CAM gained 4.32 eV at +3, 1.56 eV at +2, 3.72 eV at +1, 0.52 eV at 0, 0.02 eV at −1, 0.06 eV at −2, 0.35 eV at −3, 0.21 eV at −4 and 0.34 eV at −5.", "At a charge of −2 the defect can capture a hole from the valence-band top, which frees 4.46 eV. The atoms then move, by 1.4 amu^½ Å in mass-weighted distance, and give 0.92 eV to phonons, so the emission peaks at 3.53 eV. Of that relaxation, 0.31 eV is the correction for the cell's size, mostly for the ions' polarisation beyond it. The motion and its forces are only those within the cell. By the forces that set off that motion, the phonons' mean energy is 110 meV, and so the Huang–Rhys factor is 8.4. That makes the band 0.75 eV wide at half its height in the cold, and 0.76 eV at 300 K. The two states' parabolas cross 3.4 eV up, which is the classical barrier to capture without light. Any error in DD-RSH-CAM's gap passes into these energies. Stiff modes rule the phonons' mean energy, so the Huang–Rhys factor is a lower bound. This isn't the light of a transition within Co's own d or f shells, which wasn't calculated. This hybrid's light, as it's calculated here, wasn't checked against measurement.", "Where Co has a partly filled d or f shell, its levels are less sure, since its starting structures and spins come from semilocal functionals, and a hybrid too can misplace such a shell. That near the valence-band top, and at so high a charge, (+3/+2) and (+2/+1) may not lie in the gap at all, given the error of the correction for the cell's size. That near the conduction-band bottom, and at so high a charge, (−2/−4) may not lie in the gap at all, given the error of the correction for the cell's size.", "The charge +2 is stable by only 0.01 eV, which is within this method's error, so it may not be stable at all. In the study in r²SCAN, the last hole at a charge of +3 and +2 is bound hardly more deeply, if at all, than one that traps itself in the perfect crystal, which gains 0.26 eV with its self-interaction avoided. So it may belong or pass to the host, and those charges may not be stable. In the study in r²SCAN, the last electron at a charge of −4 is bound hardly more deeply, if at all, than one that traps itself in the perfect crystal, which gains perhaps 0.17 eV with its self-interaction avoided. So it may belong or pass to the host, and that charge may not be stable. In our tests on oxides of Zn, Cd or main-group metals, DD-RSH-CAM's gap was usually wider than the measured one, in nine of them by 0.7 eV on average. So this gap may be too wide, and levels may lie nearer one edge or both than is given.", "The search can miss holes that are trapped on separate anions, and the hybrid was given a further start for them only where its notes say so, on one choice of atoms. So a state with several holes may lie lower than any here, by some tenths of an eV or more, which would move or add levels on the valence band's side."]}, "run_times": ["HSE06 single point, with a search for lower states, in our DFT code (80 atoms): 14 s on one H200.", "HSE06 relaxation, with a search for lower states, in our DFT code (80 atoms): 10 s on one H200.", "HSE06 band edges of the host in our DFT code (10 atoms): 11 s on 16 vCPUs (AMD EPYC).", "HSE06 relaxation of the host's own cell in our DFT code (10 atoms): 100 s on 8 vCPUs (Intel Xeon).", "HSE06 band edges of the host in our DFT code (10 atoms): 27 s on 8 vCPUs (Intel Xeon).", "HSE06 relaxation, with a search for lower states, in our DFT code, 18 runs (80 atoms): 582 to 2,311 s each on 8 vCPUs (AMD EPYC, Intel Xeon).", "DD-RSH-CAM single point, with a search for lower states, in our DFT code (80 atoms): 16 s on one H200.", "DD-RSH-CAM relaxation, with a search for lower states, in our DFT code (80 atoms): 15 s on one H200.", "DD-RSH-CAM band edges of the host in our DFT code (10 atoms): 16 s on 16 vCPUs (AMD EPYC).", "DD-RSH-CAM relaxation of the host's own cell in our DFT code (10 atoms): 52 s on 8 vCPUs (AMD EPYC).", "DD-RSH-CAM band edges of the host in our DFT code (10 atoms): 79 s on 8 vCPUs (Intel Xeon).", "DD-RSH-CAM relaxation, with a search for lower states, in our DFT code, 17 runs (80 atoms): 549 to 6,545 s each on 8 vCPUs (AMD EPYC, Intel Xeon).", "HSE06 single point, with a search for lower states, in our DFT code (80 atoms): 814 s on 8 vCPUs (Intel Xeon).", "DD-RSH-CAM single point, with a search for lower states, in our DFT code (80 atoms): 2,738 s on 8 vCPUs (Intel Xeon).", "HSE06 single point of a reference in our DFT code, 2 runs (2 atoms): 11 to 372 s each on 8 vCPUs (AMD EPYC).", "r²SCAN single point, with a search for lower states, in our DFT code, 5 runs (80 atoms): 29 to 302 s each on 8 vCPUs (AMD EPYC, Intel Xeon).", "r²SCAN single point of a reference in our DFT code, 2 runs (2 atoms): 3 to 17 s each on 8 vCPUs (AMD EPYC)."]}